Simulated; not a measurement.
{"formula": "Al4(P2S6)3", "space_group": "C2", "property": "electronic permittivity and Born charges", "method": {"name": "HSE06 perturbation theory, with the ions held, on the structure from r²SCAN+rVV10", "program": "dft", "known_error": "In our tests of HSE06 on 19 crystals without moments, the electronic permittivity was typically 2% from the measured one, and at worst 35% too low."}, "notes": ["Those differ slightly, which adds to the error of any difference between the runs, and can by itself fail a check.", "The indices and the reflectance, at normal incidence, hold well below the gap and above the vibrations, and the polarisability is by Clausius and Mossotti's relation. A single permittivity is a mean over directions, and the single index and the reflectance follow from the mean electronic permittivity. The principal indices are listed lowest first, and the birefringence is their spread.", "Tensors have x along a and y in the plane of a and b, and a Born tensor is that of the atom at its site's listed position, with a row for each direction of the field. An element's sites are numbered in the structure's order.", "The structure's stability wasn't tested in HSE06.", "The remaining notes are on the crystal's structure and ground state.", "The gap in r²SCAN+rVV10 is typically 20 to 30% too narrow, by our tests."], "structure": {"cell": {"a": 17.579, "b": 10.152, "c": 6.72, "beta": 106.93}, "sites": [["Al", "2a", 0, 0, 0], ["Al", "2a", 0, 0.3489, 0], ["Al", "4c", 0.1741, 0.5222, 0.0011], ["P", "4c", 0.015, 0.6827, 0.1686], ["P", "4c", 0.1462, 0.1757, 0.8327], ["P", "4c", 0.1881, 0.1874, 0.1693], ["S", "4c", 0.08, 0.8466, 0.2535], ["S", "4c", 0.0773, 0.0158, 0.7556], ["S", "4c", 0.0784, 0.1773, 0.2327], ["S", "4c", 0.0853, 0.5127, 0.2326], ["S", "4c", 0.087, 0.6712, 0.7557], ["S", "4c", 0.0859, 0.3555, 0.7675], ["S", "4c", 0.246, 0.3584, 0.2469], ["S", "4c", 0.2467, 0.1782, 0.7478], ["S", "4c", 0.2485, 0.5214, 0.7483]], "relaxed_in": "r²SCAN+rVV10", "starting_structure": "a calculated one from the Materials Project"}, "values": {"electronic_permittivity": 5.45, "refractive_index": 2.33, "principal_refractive_indices": [2.011, 2.48, 2.481], "birefringence": 0.47, "reflectance_below_the_gap": 0.16, "electronic_polarisability_Å3_per_formula_unit": 81.8, "electronic_permittivity_tensor": [[6.15, 0, -0.02], [0, 6.16, 0], [-0.02, 0, 4.05]], "born_charges_e": [{"site": "Al1", "mean": 3.0, "tensor": [[3.11, 0, -0.34], [0, 4.02, 0], [-0.07, 0, 1.88]]}, {"site": "Al2", "mean": 2.77, "tensor": [[3.31, 0, -0.02], [0, 3.35, 0], [0.03, 0, 1.66]]}, {"site": "Al3", "mean": 3.02, "tensor": [[3.81, 0.39, 0.16], [0.37, 3.36, -0.27], [0.06, -0.08, 1.89]]}, {"site": "P1", "mean": 2.17, "tensor": [[2.59, -0.3, -0.28], [0.63, 2.96, 0.12], [-0.18, 0.21, 0.95]]}, {"site": "P2", "mean": 2.15, "tensor": [[2.98, 0.42, -0.03], [-0.51, 2.58, 0.26], [-0.18, 0.26, 0.89]]}, {"site": "P3", "mean": 2.2, "tensor": [[2.77, -0.69, 0.18], [0.23, 2.86, 0.11], [0.26, 0.01, 0.96]]}, {"site": "S1", "mean": -1.33, "tensor": [[-0.94, -0.18, -0.16], [-0.16, -2.4, 0.15], [-0.18, -0.01, -0.65]]}, {"site": "S2", "mean": -1.33, "tensor": [[-1.85, -0.48, 0.28], [-0.57, -1.51, -0.09], [0.09, -0.17, -0.64]]}, {"site": "S3", "mean": -1.46, "tensor": [[-2.04, 0.21, -0.4], [0.02, -1.54, -0.07], [-0.12, -0.03, -0.81]]}, {"site": "S4", "mean": -1.43, "tensor": [[-1.55, 0.27, 0.28], [0.07, -2.02, -0.31], [0.08, -0.08, -0.71]]}, {"site": "S5", "mean": -1.37, "tensor": [[-2.01, 0.44, 0.01], [0.33, -1.31, 0.28], [0.13, 0.17, -0.79]]}, {"site": "S6", "mean": -1.44, "tensor": [[-1.76, 0.19, 0.15], [0.37, -1.82, -0.39], [0.05, -0.11, -0.73]]}, {"site": "S7", "mean": -1.36, "tensor": [[-1.16, -0.2, -0.22], [-0.06, -2.24, 0.17], [-0.19, -0.01, -0.67]]}, {"site": "S8", "mean": -1.37, "tensor": [[-2.13, 0.54, -0.01], [0.53, -1.18, 0.24], [0.13, 0.18, -0.79]]}, {"site": "S9", "mean": -1.34, "tensor": [[-1.93, -0.71, 0.23], [-0.71, -1.43, -0.07], [0.08, -0.15, -0.66]]}]}, "ground_state": {"method": "r²SCAN+rVV10", "program": "dft", "energy_above_hull_meV_per_atom": 0, "magnetic_order": "none"}, "notes_on_the_results": {"notes": ["The field's first k-mesh was too coarse, so HSE06's response is from a finer one.", "Light that passes straight through the layers has indices of 2.479 and 2.481, which differ by 0.002."]}, "run_times": {"this_property": ["HSE06 single point (28 atoms, 9 k-points): 34 s on 16 vCPUs (AMD EPYC).", "HSE06 DFPT permittivity and Born charges with their ground state, 2 runs (28 atoms): 12 min (9 k-points) and 2.6 h (36 k-points) on 32 vCPUs (AMD EPYC).", "r²SCAN DFPT permittivity and Born charges with their ground state (28 atoms, 9 k-points): 71 s on 16 vCPUs (AMD EPYC).", "r²SCAN DFPT permittivity and Born charges with their ground state (28 atoms, 32 k-points, further k-points of its own for the field's response): 67 s on 16 vCPUs (AMD EPYC).", "Together these used 90 vCPU-hours."]}}